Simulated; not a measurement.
{"formula": "MnCu4Ga", "space_group": "Cmmm", "property": "magnetocrystalline anisotropy and orbital moments", "method": {"name": "r²SCAN with spin–orbit coupling, in the projected form, by second variation, summed by tetrahedra", "program": "dft", "known_error": "On 20 ferromagnetic metals in our tests, given their measured structures and orders, it had the measured easy direction for 16 and the anisotropy constant within a factor of two for 10, but another order can reverse its sign. r²SCAN has no unique form for spins that can tilt. On 60 random magnets with small cells, in the DFT code but with smearing, older PAW data and coarser k-meshes, the spin–orbit part in its multicollinear form, which we trust less, differed from the projected form's by a median of 21%, and had the other sign for 6. In the projected form, second variation came within 10% of self-consistent runs for 56 of the 58 of those that had both."}, "notes": ["The anisotropy field is 2K/M, the magnetic hardness is √(K/μ₀M²), and the bound on the energy product is for a coercivity as large as that field.", "The anisotropy is for 0 K, and includes the dipolar energy. We haven't tested the orbital moments against measurements.", "An element's sites are numbered as they come in the structure.", "The remaining notes are on the crystal's structure and ground state.", "r²SCAN can give a metal moments that are too large, or that the real one lacks, and can choose the wrong order."], "caution": "Some of these results are doubtful; see the notes after them.", "values": {"anisotropy_constant_MJ_per_m3": 0.028, "anisotropy_energy_meV_per_magnetic_atom": 0.013, "easy_axis": "b", "hard_axis": "a", "direction_is_clear_of_the_k_point_error": true, "anisotropy_field_T": 0.11, "magnetic_hardness_parameter": 0.31, "bound_on_the_energy_product_kJ_per_m3": 45, "spin_magnetisation_T": 0.61, "orbital_moments_μB": {"spins along b": {"Mn": 0.014, "Cu1": 0.003, "Cu2": 0.002}, "spins along c": {"Mn": 0.01, "Cu1": 0.005, "Cu2": 0.002}}}, "structure": {"cell": {"a": 4.244, "b": 8.289, "c": 4.234}, "sites": [["Mn", "2a", 0, 0, 0], ["Cu", "4i", 0, 0.3307, 0], ["Cu", "4j", 0, 0.1707, 0.5], ["Ga", "2c", 0.5, 0, 0.5]], "relaxed_in": "r²SCAN", "starting_structure": "a calculated one from the Alexandria database"}, "ground_state": {"method": "r²SCAN", "program": "dft", "energy_above_hull_meV_per_atom": 40, "magnetic_order": "ferromagnetic"}, "notes_on_the_results": {"notes": ["Spin–orbit coupling is added to the collinear state by second variation. In r²SCAN the spin moments within atomic spheres are Mn 3.79, Cu1 0.04 μB.", "The easiest direction is b. Spins along c cost 0.0130 meV per magnetic atom more, and along a, the hardest, 0.0196. The barrier between the first two is K = 0.0280 MJ/m³, to within about 0.0052 from the k-points and how they are summed.", "In meV per magnetic atom, the energy along c less that along b is made of +0.0102 from spin–orbit coupling in second variation with smearing, +0.0011 from removing the smearing and +0.0018 from the dipolar fields between the atoms (without a sample's shape). Half the change in each element's spin–orbit energy is Mn +0.0455, Cu −0.0263, Ga −0.0081. That splits what two elements cause together equally between them, and would add up to the first part if second order were exact.", "Orbital moments are means over a site's atoms, projected on orthogonalised (Löwdin) atomic orbitals, in second variation, and positive where parallel to the atom's spin.", "The elements' parts nearly cancel, so second variation may be far off a self-consistent result.", "The dipolar part is summed over the spin density of the run without spin–orbit coupling. It leaves out each atom's field on itself, taking an atom to be all the points that lie nearest to it. With touching spheres as the atoms, it would be +0.0009 meV per magnetic atom, in place of +0.0018.", "In its projected form, r²SCAN sees the spin density only along the direction that is being tested, so a tilt of the spins away from that direction has no exchange field.", "The finest k-mesh has 5,400 points. The directions' energies are summed on it by tetrahedra, which have no smearing but converge more slowly with the k-mesh. The density, the spin and orbital moments and the elements' shares have a Gaussian smearing of 0.1 eV. The PAW data and the cutoff, of 528 eV, are the defaults of the DFT code."]}, "run_times": {"this_property": ["r²SCAN single point (6 atoms, 675 k-points, spin-polarised): 24 s on 4 vCPUs (Intel Xeon).", "NumPy and SciPy, dipolar sum over the spin density: 3 s on 4 vCPUs (Intel Xeon).", "r²SCAN single point with force-theorem magnetic anisotropy, continued from the converged state (6 atoms, 675 k-points, 5,400-point k-mesh for the non-self-consistent bands, spin-polarised): 4.0 min on 4 vCPUs (Intel Xeon).", "Together these used 18 vCPU-minutes."]}}